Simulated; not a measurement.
{"title": "A matched pair for the selective deposition of Ru: Ru(tmm)(CO)₃, with PhSH as the inhibitor, on TiN(100) and on Si₃N₄", "precursor": "Ru(tmm)(CO)₃ [tricarbonyl(trimethylenemethane)ruthenium]", "inhibitor": "PhSH [benzenethiol]", "co-reactant": "H₂ [hydrogen]", "series": ["Selective deposition: Ru(tmm)(CO)₃ [tricarbonyl(trimethylenemethane)ruthenium], after each inhibitor, on two surfaces. The first is bare TiN(100), and the second is amorphous Si₃N₄ with 4.3 NH₂ and 4.3 NH per nm²"], "method": "Plane-wave PAW DFT, on periodic slabs. Learned potentials quenched any glass and proposed the poses and paths, and r²SCAN+rVV10 refined the lowest, so it gives the structures, bond lengths and charges. The other functionals' energies are single points on those structures, with hybrids only where the slab has a gap. A lower pose or path may exist, and only a few sorts of first reaction were searched. On a layer those were up to three sorts at what is left of the surface, and one attack on the inhibitor.", "known_errors": "Such calculations failed our test of whether they predict a measured selectivity. A kinetic rule, which we fixed beforehand, turned their energies into a call of growth on one surface, on the other, or with no selectivity. It was right for 22 of 50 published cases (44%), where always saying “no selectivity” is right for 25. Of the 25 selective cases it got 6 and had 3 backwards, and it called 9 of the other 25 selective. Where all the functionals agreed it was right for 19 of 38. On 24 further cases it got 11, as does that same guess. This tests the slabs, the energies and that rule together, and says nothing of any one energy's accuracy. The simpler comparisons of rates that are given here weren't tested themselves, and neither they nor the methods' agreement should be read as a forecast of whether or where a film grows. Each surface is one small, ideal patch, which is taken to stay as it is. A rate is that of the most reactive site that was found, however scarce, so a face with few such sites can seem as reactive as one with many. Steps, grain boundaries, dirt, later reactions, the precursor's decomposition in the gas and the growth of nuclei are left out, so a ratio of first steps' rates isn't a film's selectivity. This method's transition states missed our check against measurements: r²SCAN+rVV10 put 18 of 19, mostly of small molecules on silicon and metals, lower against the gas than experiments do, and was off by 0.38 eV on average (76% of their mean size, or 3.7 decades in a rate at 250 °C), and rev-vdW-DF2 by 0.30 eV (59%). A second check judged r²SCAN+rVV10's mean errors by pass marks that we fixed beforehand. Its measurements are mostly of small molecules, and its desorptions mostly of weakly bound ones, near 200 K. The 55 free-energy barriers to desorption from metals were 22% off, mostly too high, which passes, but is no better than guessing one value for all (rev-vdW-DF2 was 30% off, mostly too low, and misses). Without Au and Ag r²SCAN+rVV10's error is 32%, which would miss. The 31 on bare oxides and graphite were 18% off, which passes (rev-vdW-DF2 was 29% off, and misses). The 20 prefactors of desorption were 1.5 decades off, mostly too high, which only just passes, but is no better than guessing one value for all. The 16 free-energy barriers to a first reaction on metals were 26% off, mostly too low, which misses (rev-vdW-DF2 was 26% off, mostly too low, and misses). The 14 free-energy barriers to a layer's decomposition on metals were 51% off, mostly too high, which misses, and is no better than guessing one value for all (rev-vdW-DF2 was 50% off, and misses). The worst was four times too high, in a perfect layer that left its fragments no free site, and 3 more layers gave no value. The 10 chances that a precursor reacts at a collision were 4.2 decades off, too high in 8, which misses, and is no better than guessing one value for all (rev-vdW-DF2 was 4.0 decades off, too high in 8, and misses). About half of those references are our estimates from the dose that saturates a face, whereas the calculation is for its best site. The 12 chances that H₂ or CH₄ reacts at a collision with a metal were 1.6 decades off, too high in 12, which passes (rev-vdW-DF2 was 1.0 decades off, too high in 10, and passes). The 43 full layers' densities were 27% off, which misses. On metals the outcome was right for 42 of 43 molecules that react on heating, and 18 of 27 that leave whole, which misses. Another 5 of its slowest cases hadn't ended. No rate was checked for a precursor of Mo, Ru or Hf, on a native oxide, or for any precursor on a layer. The Si₃N₄ slab isn't in its lowest form. The values here count from the slab as it was prepared, unless they say otherwise.", "definitions": "Energies are electronic ones, in eV, with no zero-point term. A binding energy, a top and a reaction energy count from the surface and the molecule apart, and are negative where they lie lower. A reaction's top is its highest saddle, or what stands in for one, and its products may lie higher still. Its barrier is that top above the whole molecule's bound state, as it's given. No barrier was searched between that state and the gas or a path's start, so the desorption barrier is taken as the binding's size. A reaction's values are those of the site where its path was followed, and its product may lie lower at another. A table of the fastest reaction's rates takes each method's own fastest at each temperature. But on a layer each reaction's way in from the gas was followed too, and gives the top where it's the harder step. A layer's loss counts from the intact layer, with any co-reactant apart. It's that of one of the better-held molecules, so a weaker one may go sooner, and the last ones later. A method that has no value for it is given r²SCAN+rVV10's in the fates. Those and the uptakes are a freshly dosed layer's, before any co-reactant. A star marks what is bound to the surface, and ·H a molecule or ligand that has taken up a hydrogen.", "rates": {"about": "Rates are by transition-state theory, from each named method's energies on r²SCAN+rVV10's structures, with a value for each temperature. The spread is the range of the methods' logarithms. rev-vdW-DF2 and optB88-vdW are close kin, so their agreement shows little. Gases are ideal, with their translation, rigid rotation, symmetry number and spin. Calculated vibrations are r²SCAN+rVV10's harmonic ones, of the whole molecule and of the surface's light atoms that it engages. A small imaginary one counts as real, and any under 50 cm⁻¹ is raised to that. Estimated vibrations come from a rule of ours, which turns a gas's rigid motions into soft vibrations and is fitted to calculated ones, so their prefactors are only typical ones. On 919 calculated states, most of them outside that fit, it misses the free energy's thermal part by 12% on average (about 13-fold in a rate at 280 °C), and by far more with bulky ligands, so it's shifted to match a like calculated state where there is one. For a bulky precursor that is bonded or reacting on an insulator's layer, that shift instead comes from fits of ours to how tightly its structure is held, made on about 4,000 calculated states. With each face left out in turn, they miss those states' thermal part by 5% on average (about threefold in a rate at 250 °C). They're less sure in the most crowded states, and at a top that is no saddle. On a conductor's layer the same fits are used, and are less sure, since they were made on insulators. They're corrected there by half of their mean miss on the clean face, for that precursor or else for others. Every site is taken to cover 0.2 nm², to match the calculated one, to ignore its neighbours and to trap each molecule that strikes it while it's empty. Desorption follows from that by detailed balance. “At once” marks a constant over kT/h, about 10¹³ s⁻¹, where this theory fails and no spread is given. A reaction's rate is how fast an unreacted site is converted for good, if that were its only reaction. A product can fall back until its by-product leaves, or until a further step uses it up, which is assumed to take a second. Only the time that a site spends unreacted is counted, so a rate can exceed that step's. A layer's group that leaves as a molecule counts as lost only once it's in the gas. An H atom that splits off an arriving molecule on a metal is assumed not to return. The rate includes the wait for a molecule, so it can't exceed the collisions, and methods that all reach that limit may still differ on the barrier. Tunnelling, other conformers and a weakly bound molecule's free gliding are left out, so the spread isn't the whole error. These are single steps on an ideal face, and not rates of growth.", "celsius": [150, 250, 350], "pressures_Pa": {"precursor": 10, "inhibitor": 100, "co-reactant": 100}}, "surfaces": {"TiN(100)": {"is": "bare TiN(100)", "work_function_eV": {"r²SCAN+rVV10": 2.79}}, "Si₃N₄": {"is": "amorphous Si₃N₄ with 4.3 NH₂ and 4.3 NH per nm²", "note": "This is one patch of 1.2 nm² of one glass, whose sites differ from each other and from other patches'. Its top has tetrahedra that share an edge, which may be unusually reactive.", "slab's_band_edges_from_the_vacuum_eV": {"r²SCAN+rVV10": {"highest_filled": -4.53, "lowest_empty": -0.76}, "HSE06-D3(BJ)": {"highest_filled": -5.15}}}}, "precursor_on_the_clean_surfaces": {"TiN(100)": {"cell": "1.16 nm², 104 atoms before the gas, 3×3 k-points and 540 eV", "whole_molecule": {"held_by": "2 bonds between its C and the face's Ti and 3 bonds between its O and the face's Ti", "shortest_distances_Å": {"its C to the face's Ti": 2.13, "its O to the face's Ti": 2.13}, "its_most_stretched_bond": "C–O, by 8%", "bader_charge_of_the_bound_molecule_e": -1.15, "binding_energy_eV": {"r²SCAN+rVV10": -1.53, "rev-vdW-DF2": -1.04, "optB88-vdW": -1.26, "spread": "0.49 eV (32%)"}, "vibrations": "calculated", "desorption": {"log10_prefactor_per_second_at_250_C": 19.3, "log10_rate_constant_per_second": {"r²SCAN+rVV10": [1.7, 5.1, 7.4], "rev-vdW-DF2": [9.9, 11.4], "optB88-vdW": [5.0, 7.8, 9.6]}}}, "fastest_reaction_by_r²SCAN+rVV10_at_250_C": {"equation": "Ru(tmm)(CO)₃ → Ru(tmm)(CO)₂* + CO*", "doubts": ["Some of these results are doubtful; see the notes after them."], "sort": "scission of its Ru–CO bond", "lengths_at_its_top_Å": {"Ru–C, parting": 2.74}, "bader_charge_of_the_gas's_atoms_at_its_end_e": -1.15, "reaction_energy_eV": {"r²SCAN+rVV10": -1.75, "rev-vdW-DF2": -1.32, "optB88-vdW": -1.57, "spread": "0.43 eV (25%)"}, "vibrations": "calculated", "log10_prefactor_per_second_at_250_C": 13.1, "notes_on_the_results": {"doubts": ["By r²SCAN+rVV10 at 250 °C its product mostly falls back, so its rate rests on the assumed further step, and would be higher if that is quicker, as when its parts move apart on the metal or one of them desorbs.", "Its reaction energy is that of a lower form of the product, to which no way was calculated."]}}, "other_reactions": [{"equation": "Ru(tmm)(CO)₃ → RuC₇H₆O₃*, with new covalent bonds", "r²SCAN+rVV10": {"reaction_energy_eV": -1.32}, "notes_on_the_results": {"doubts": ["At 250 °C its product mostly falls back."]}}, {"equation": "Ru(tmm)(CO)₃ → C₇H₅O₃Ru* + H*, by C–H scission, with the H going to the face's N", "r²SCAN+rVV10": {"reaction_energy_eV": 0.11}, "notes_on_the_results": {"doubts": ["At 250 °C its product mostly falls back."]}}]}, "Si₃N₄": {"cell": "1.16 nm², 105 atoms before the gas, 1×1 k-points and 540 eV", "whole_molecule": {"held_by": "no bond or hydrogen bond, going by distances", "shortest_distances_Å": {"its H to the face's N": 2.42}, "bader_charge_of_the_bound_molecule_e": -0.03, "binding_energy_eV": {"r²SCAN+rVV10": -0.68, "rev-vdW-DF2": -0.58, "optB88-vdW": -0.78, "HSE06-D3(BJ)": -0.76, "ωB97M-V": -0.72, "spread": "0.20 eV (29%)"}, "vibrations": "calculated", "desorption": {"log10_prefactor_per_second_at_250_C": 17.0, "log10_rate_constant_per_second": {"r²SCAN+rVV10": [10.3, 11.6, 12.4], "rev-vdW-DF2": [11.5, 12.6, "at once"], "optB88-vdW": [9.1, 11.7], "HSE06-D3(BJ)": [9.3, 10.8, 11.8], "ωB97M-V": [9.8, 11.2, 12.1]}}}, "fastest_reaction_by_r²SCAN+rVV10_at_250_C": {"equation": "Ru(tmm)(CO)₃ → Ru(tmm)(CO)₂* + CO", "sort": "loss of its CO to the gas", "lengths_at_its_top_Å": {"Ru–C, parting": 2.59, "Ru–N, forming": 2.79}, "reaction_energy_with_the_by_product_in_the_gas_eV": {"r²SCAN+rVV10": 0.4, "rev-vdW-DF2": 0.5, "optB88-vdW": 0.27, "HSE06-D3(BJ)": 0.17, "ωB97M-V": 0.06, "spread": "0.44 eV (110%)"}, "desorption_barrier_of_the_by_product_eV": {"r²SCAN+rVV10": 0.23, "rev-vdW-DF2": 0.2, "optB88-vdW": 0.27, "HSE06-D3(BJ)": 0.23, "ωB97M-V": 0.22, "spread": "0.07 eV (30%)"}, "vibrations": "calculated", "log10_prefactor_per_second_at_250_C": 13.0}, "other_reactions": [{"equation": "N–H* + Ru(tmm)(CO)₃ → N–Ru(CO)₃(tmm·H)*", "doubts": ["Some of these results are doubtful; see the notes after them."], "r²SCAN+rVV10": {"reaction_energy_eV": -0.41}, "notes_on_the_results": {"doubts": ["At 250 °C its product mostly falls back.", "Its saddle is very loose, or another motion's.", "Its reaction energy is that of a lower form of the product, to which no way was calculated."]}}, {"equation": "Ru(tmm)(CO)₃ → RuC₇H₆O₃(NH₂)*, with what it took from the face in brackets", "r²SCAN+rVV10": {"reaction_energy_eV": -0.61}}]}}, "inhibitor_on_the_clean_surfaces": {"TiN(100)": {"cell": "1.16 nm², 104 atoms before the gas, 3×3 k-points and 510 eV", "whole_molecule": {"held_by": "1 bond between its S and the face's Ti", "shortest_distances_Å": {"its S to the face's Ti": 2.71}, "bader_charge_of_the_bound_molecule_e": -0.1, "binding_energy_eV": {"r²SCAN+rVV10": -1.2, "rev-vdW-DF2": -1.03, "optB88-vdW": -1.18, "spread": "0.17 eV (14%)"}, "vibrations": "calculated", "desorption": {"log10_prefactor_per_second_at_250_C": 17.4, "log10_rate_constant_per_second": {"r²SCAN+rVV10": [4.2, 6.8, 8.5], "rev-vdW-DF2": [6.3, 8.4, 9.9], "optB88-vdW": [4.5, 7.0, 8.6], "spread": [2.1, 1.6, 1.4]}}}, "fastest_reaction_by_r²SCAN+rVV10_at_250_C": {"equation": "PhSH → SPh* + H*, by S–H scission, with the H going to the face's N", "doubts": ["Some of these results are doubtful; see the notes after them."], "sort": "scission of its S–H bond at the face's N", "lengths_at_its_top_Å": {"S–H, parting": 1.5, "H–N, forming": 1.56}, "bader_charge_of_the_gas's_atoms_at_its_end_e": -0.32, "vibrations": "calculated", "log10_prefactor_per_second_at_250_C": 12.4, "notes_on_the_results": {"doubts": ["By r²SCAN+rVV10 at 250 °C its H could return within a second, so its rate holds only if that H is carried off."]}}, "other_reactions": [{"equation": "PhSH → SPh* + H*, by S–H scission, on the face's metal atoms", "doubts": ["Some of these results are doubtful; see the notes after them."], "notes_on_the_results": {"doubts": ["Its reaction energy is that of a lower form of the product, to which no way was calculated."]}}, {"equation": "PhSH → SH* + C₆H₅*", "notes_on_the_results": {"doubts": ["At 250 °C its product mostly falls back."]}}]}, "Si₃N₄": {"cell": "1.16 nm², 105 atoms before the gas, 1×1 k-points and 510 eV", "whole_molecule": {"held_by": "1 hydrogen bond between its S and the face's H and 1 hydrogen bond between its H and the face's N", "shortest_distances_Å": {"its S to the face's H": 2.45, "its H to the face's N": 2.32}, "bader_charge_of_the_bound_molecule_e": -0.01, "binding_energy_eV": {"r²SCAN+rVV10": -0.82, "optB88-vdW": -0.91, "HSE06-D3(BJ)": -0.97, "ωB97M-V": -0.85}, "vibrations": "calculated", "desorption": {"log10_prefactor_per_second_at_250_C": 17.2, "log10_rate_constant_per_second": {"r²SCAN+rVV10": [8.7, 10.4, 11.4], "rev-vdW-DF2": [9.5, 11.0, 12.0], "optB88-vdW": [7.7, 9.5, 10.7], "HSE06-D3(BJ)": [7.0, 10.2], "ωB97M-V": [8.3, 10.0, 11.2]}}}, "fastest_reaction_by_r²SCAN+rVV10_at_250_C": {"equation": "NH₂* + PhSH → SPh* + NH₃", "doubts": ["Some of these results are doubtful; see the notes after them."], "sort": "condensation of its S–H with the face's N–H group", "lengths_at_its_top_Å": {"S–H, parting": 3.1, "H–N, forming": 1.01, "Si–S, forming": 2.2}, "desorption_barrier_of_the_by_product_eV": {"r²SCAN+rVV10": 0.18, "rev-vdW-DF2": 0.14, "optB88-vdW": 0.2, "HSE06-D3(BJ)": 0.16, "ωB97M-V": 0.15, "spread": "0.06 eV (33%)"}, "vibrations": "calculated", "log10_prefactor_per_second_at_250_C": 12.1, "notes_on_the_results": {"doubts": ["Another proposed path, which might be lower, came to nothing in DFT."]}}, "other_reactions": [{"equation": "PhSH → SPh* + H*, by S–H scission, opening one of the face's Si–N bonds", "doubts": ["Some of these results are doubtful; see the notes after them."], "notes_on_the_results": {"doubts": ["At 250 °C its product mostly falls back.", "Another proposed path, which might be lower, came to nothing in DFT.", "Its reaction energy is that of a lower form of the product, to which no way was calculated."]}}]}}, "inhibitor_layers": {"TiN(100)": {"form": "a layer of C₆H₅S from PhSH, held by S–Ti bonds (PhSH → C₆H₅S* + ½ H₂)", "molecules_in_the_cell": 5, "molecules_per_nm2": 2.8, "height_Å": 4.6, "bonds_to_the_face": {"S–Ti": {"for_each_molecule": 1.2, "mean_Å": 2.53}}, "share_of_the_face_hidden_from_above": 0.94, "widest_opening_from_above_Å": 1.2, "energy_of_adding_the_first_eV": {"r²SCAN+rVV10": -2.12, "rev-vdW-DF2": -1.83, "optB88-vdW": -2.0, "spread": "0.29 eV (14%)"}, "loss_by_H₂": {"equation": "C₆H₅S* + H₂ → PhSH + H*", "doubts": ["Some of these results are doubtful; see the notes after them."], "note": "In r²SCAN+rVV10 its top is crossed far faster than this, and the rate is set by the escape of what leaves.", "reaction_energy_with_the_by_product_adsorbed_eV": {"r²SCAN+rVV10": 0.7, "rev-vdW-DF2": 0.7, "optB88-vdW": 0.73, "spread": "0.03 eV (4%)"}, "reaction_energy_with_the_by_product_in_the_gas_eV": {"r²SCAN+rVV10": 2.27, "rev-vdW-DF2": 2.08, "optB88-vdW": 2.34, "spread": "0.26 eV (11%)"}, "vibrations": "calculated", "log10_rate_per_molecule_per_second": {"r²SCAN+rVV10": [-17.5, -12.4, -9.0], "rev-vdW-DF2": [-15.3, -7.5], "optB88-vdW": [-18.3, -13.1, -9.6]}, "notes_on_the_results": {"doubts": ["The layer is crowded, in that its weakest molecule gains 0.7 eV less than a lone one in r²SCAN+rVV10. Any one molecule's loss can relieve that, so a fast loss may only thin the layer."]}}}, "Si₃N₄": {"form": "a layer of C₆H₅S from PhSH, held by S–Si bonds, in place of some of the face's NH₂ (PhSH + NH₂* → C₆H₅S* + NH₃)", "molecules_in_the_cell": 4, "molecules_per_nm2": 3.4, "height_Å": 4.1, "bonds_to_the_face": {"S–Si": {"for_each_molecule": 1.0, "mean_Å": 2.17}}, "share_of_the_face_hidden_from_above": 0.96, "widest_opening_from_above_Å": 1.0, "widest_opening_with_one_missing_Å": 4.0, "face's_protons_left_in_the_cell": {"N–H": 7}, "energy_of_adding_the_first_eV": {"r²SCAN+rVV10": -0.42, "rev-vdW-DF2": -0.42, "optB88-vdW": -0.53, "HSE06-D3(BJ)": -0.69, "ωB97M-V": -0.49, "spread": "0.27 eV (64%)"}, "loss_by_heat": {"equation": "C₆H₅S* + H* → PhSH", "doubts": ["Some of these results are doubtful; see the notes after them."], "reaction_energy_with_the_by_product_in_the_gas_eV": {"r²SCAN+rVV10": 3.82, "rev-vdW-DF2": 3.56, "optB88-vdW": 3.8, "HSE06-D3(BJ)": 4.09, "ωB97M-V": 3.95, "spread": "0.53 eV (14%)"}, "vibrations": "calculated and estimated", "log10_rate_per_molecule_per_second": {"r²SCAN+rVV10": [-24.8, -16.5, -11.0], "rev-vdW-DF2": [-21.7, -14.0, -9.0], "optB88-vdW": [-24.6, -16.3, -10.7], "HSE06-D3(BJ)": [-28.1, -19.2, -13.1], "ωB97M-V": [-26.4, -17.8, -12.0], "spread": [6.4, 5.2, 4.1]}, "notes_on_the_results": {"doubts": ["A constrained structure stands in for its transition state, so its rate is rough.", "The layer is crowded, in that its weakest molecule gains 0.4 eV less than a lone one in r²SCAN+rVV10. Any one molecule's loss can relieve that, so a fast loss may only thin the layer."]}}, "loss_by_H₂": {"equation": "C₆H₅S* + H₂ → PhSH + H*", "doubts": ["Some of these results are doubtful; see the notes after them."], "reaction_energy_with_the_by_product_in_the_gas_eV": {"r²SCAN+rVV10": 1.06, "rev-vdW-DF2": 0.97, "optB88-vdW": 1.2, "HSE06-D3(BJ)": 1.18, "ωB97M-V": 1.15, "spread": "0.23 eV (22%)"}, "vibrations": "calculated", "log10_rate_per_molecule_per_second": {"r²SCAN+rVV10": [-21.9, -17.0, -13.7], "rev-vdW-DF2": [-21.0, -16.2, -13.0], "optB88-vdW": [-21.6, -16.7, -13.4], "HSE06-D3(BJ)": [-22.6, -17.5, -14.1], "ωB97M-V": [-25.1, -19.6, -15.8], "spread": [4.1, 3.4, 2.8]}, "notes_on_the_results": {"doubts": ["The layer is crowded, in that its weakest molecule gains 0.4 eV less than a lone one in r²SCAN+rVV10. Any one molecule's loss can relieve that, so a fast loss may only thin the layer."]}}, "notes_on_the_results": {"doubts": ["By r²SCAN+rVV10 this form wouldn't be taken up in 100 s at 100 Pa and then stay for a second, between 100 and 300 °C, so the layer may not form."]}}}, "precursor_on_a_full_layer": {"TiN(100)": {"cell": "1.78 nm², with 220 atoms in the slab and its layer, 2×2 k-points and a cutoff of 540 eV", "not_searched": ["The clean face's reaction Ru(tmm)(CO)₃ → C₇H₅O₃Ru* + H*, by C–H scission, with the H going to the face's N wasn't searched here.", "The clean face's reaction Ru(tmm)(CO)₃ → RuC₇H₆O₃*, with new covalent bonds wasn't searched here."], "whole_molecule": {"held_by": "no bond or hydrogen bond, going by distances", "height_of_its_Ru_above_the_undisturbed_layer's_highest_heavy_atom_Å": 1.0, "bader_charge_of_the_bound_molecule_e": -0.03, "binding_energy_eV": {"r²SCAN+rVV10": -0.53, "rev-vdW-DF2": -0.44, "optB88-vdW": -0.66, "spread": "0.22 eV (42%)"}, "vibrations": "estimated", "desorption": {"log10_rate_constant_per_second": {"r²SCAN+rVV10": [12.6, "at once", "at once"], "rev-vdW-DF2": ["at once", "at once", "at once"], "optB88-vdW": [11.0, 12.3, "at once"]}}}}, "Si₃N₄": {"note": "These take the layer as given, though r²SCAN+rVV10 doesn't show it to stay at 150 or 250 or 350 °C.", "cell": "1.16 nm², with 141 atoms in the slab and its layer, 1×1 k-points and a cutoff of 540 eV", "not_searched": ["The clean face's reaction Ru(tmm)(CO)₃ → RuC₇H₆O₃(NH₂)*, with what it took from the face in brackets wasn't searched here."], "whole_molecule": {"held_by": "no bond or hydrogen bond, going by distances", "shortest_distances_Å": {"its C to an inhibitor's H": 2.62}, "height_of_its_Ru_above_the_undisturbed_layer's_highest_heavy_atom_Å": 1.8, "bader_charge_of_the_bound_molecule_e": -0.02, "binding_energy_eV": {"r²SCAN+rVV10": -0.5, "rev-vdW-DF2": -0.42, "optB88-vdW": -0.64, "HSE06-D3(BJ)": -0.52, "ωB97M-V": -0.58, "spread": "0.22 eV (44%)"}, "vibrations": "estimated", "desorption": {"log10_rate_constant_per_second": {"r²SCAN+rVV10": [12.9, "at once", "at once"], "rev-vdW-DF2": ["at once", "at once", "at once"], "optB88-vdW": [11.2, 12.5, "at once"], "HSE06-D3(BJ)": [12.7, "at once", "at once"], "ωB97M-V": [11.9, 13.0, "at once"]}}}, "other_reactions": [{"equation": "[C₆H₅S]* + Ru(tmm)(CO)₃ → [C₆H₅S]Ru(tmm)(CO)₂* + CO, where the inhibitor's group is in square brackets", "doubts": ["Its way in between the inhibitors wasn't followed all the way from the gas, and may have a higher point.", "Some of these results are doubtful; see the notes after them."], "r²SCAN+rVV10": {"reaction_energy_with_the_by_product_in_the_gas_eV": 2.13}, "notes_on_the_results": {"doubts": ["Its saddle wasn't followed down to the reactants and the products."]}}]}}, "precursor_on_a_layer_with_one_molecule_missing": {"TiN(100)": {"cell": "1.78 nm², with 208 atoms in the slab and its layer, 2×2 k-points and a cutoff of 540 eV", "not_searched": ["The clean face's reaction Ru(tmm)(CO)₃ → C₇H₅O₃Ru* + H*, by C–H scission, with the H going to the face's N wasn't searched here.", "The clean face's reaction Ru(tmm)(CO)₃ → RuC₇H₆O₃*, with new covalent bonds wasn't searched here."], "whole_molecule": {"held_by": "bonding of its O to the face's Ti", "shortest_distances_Å": {"its O to the face's Ti": 2.33}, "height_of_its_Ru_above_the_undisturbed_layer's_highest_heavy_atom_Å": 1.9, "bader_charge_of_the_bound_molecule_e": -0.05, "binding_energy_eV": {"r²SCAN+rVV10": -1.04, "rev-vdW-DF2": -0.87, "optB88-vdW": -1.14, "spread": "0.27 eV (26%)"}, "vibrations": "estimated", "desorption": {"log10_prefactor_per_second_at_250_C": 17.5, "log10_rate_constant_per_second": {"r²SCAN+rVV10": [6.0, 8.2, 9.7], "rev-vdW-DF2": [8.0, 9.8, 11.0], "optB88-vdW": [4.7, 7.2, 8.8], "spread": [3.3, 2.2]}}}, "fastest_reaction_by_r²SCAN+rVV10_at_250_C": {"equation": "Ru(tmm)(CO)₃ → Ru(tmm)(CO)₂* + CO*", "doubts": ["Some of these results are doubtful; see the notes after them."], "sort": "scission of its Ru–CO bond", "lengths_at_its_top_Å": {"Ru–C, parting": 2.45}, "reaction_energy_eV": {"r²SCAN+rVV10": -0.85, "rev-vdW-DF2": -0.63, "optB88-vdW": -0.92, "spread": "0.29 eV (34%)"}, "vibrations": "estimated", "log10_prefactor_per_second_at_250_C": 11.7, "notes_on_the_results": {"doubts": ["Its saddle wasn't followed down to the reactants and the products."]}}, "other_reactions": [{"equation": "[C₆H₅S]* + Ru(tmm)(CO)₃ → [C₆H₅S]Ru(tmm)(CO)₂* + CO, where the inhibitor's group is in square brackets", "doubts": ["Some of these results are doubtful; see the notes after them."], "r²SCAN+rVV10": {"reaction_energy_with_the_by_product_in_the_gas_eV": 0.43}, "notes_on_the_results": {"doubts": ["Its saddle wasn't followed down to the reactants and the products."]}}]}, "Si₃N₄": {"note": "These take the layer as given, though r²SCAN+rVV10 doesn't show it to stay at 150 or 250 or 350 °C.", "cell": "1.16 nm², with 132 atoms in the slab and its layer, 1×1 k-points and a cutoff of 540 eV", "not_searched": ["The clean face's reaction Ru(tmm)(CO)₃ → RuC₇H₆O₃(NH₂)*, with what it took from the face in brackets wasn't searched here."], "whole_molecule": {"held_by": "no bond or hydrogen bond, going by distances", "shortest_distances_Å": {"its C to the face's H": 2.43}, "height_of_its_Ru_above_the_undisturbed_layer's_highest_heavy_atom_Å": 2.2, "bader_charge_of_the_bound_molecule_e": 0.0, "binding_energy_eV": {"r²SCAN+rVV10": -0.52, "rev-vdW-DF2": -0.46, "optB88-vdW": -0.7, "HSE06-D3(BJ)": -0.58, "ωB97M-V": -0.61, "spread": "0.24 eV (46%)"}, "vibrations": "estimated", "desorption": {"log10_rate_constant_per_second": {"r²SCAN+rVV10": [12.6, "at once", "at once"], "rev-vdW-DF2": ["at once", "at once", "at once"], "optB88-vdW": [11.9, 12.8], "HSE06-D3(BJ)": [12.0, "at once", "at once"], "ωB97M-V": [11.6, 12.8, "at once"]}}}, "other_reactions": [{"equation": "Ru(tmm)(CO)₃ → Ru(tmm)(CO)₂* + CO", "doubts": ["Some of these results are doubtful; see the notes after them."], "r²SCAN+rVV10": {"reaction_energy_with_the_by_product_in_the_gas_eV": 1.17}, "notes_on_the_results": {"doubts": ["Its saddle wasn't followed down to the reactants and the products."]}}, {"equation": "N–H* + Ru(tmm)(CO)₃ → N–Ru(CO)₃(tmm·H)*", "r²SCAN+rVV10": {"reaction_energy_eV": 0.16}, "notes_on_the_results": {"doubts": ["At 250 °C its product mostly falls back."]}}]}}, "comparison": {"about": "These are calculated steps on ideal slabs, and no forecast of whether or where a film grows, even where the methods agree. A rule that we built on such steps called 22 of 50 published cases of selective deposition rightly (44%), where always saying “no selectivity” gets 25. What follows comes from the same states as the rates above. The precursor's uptake is how often an empty site gains it for at least a second. Where the bound molecule stays that long, every collision is assumed to count, less any that a calculated saddle before that state turns back. Otherwise it's the collisions times the chance of its likeliest reaction that leaves its central atom there. It has a range where a product can fall back or carry that atom off, or where the whole molecule, if it ignored its neighbours, would fill most sites but leaves within a second, as the further step that uses that state up takes a second or no time. Where r²SCAN+rVV10 has a by-product leave within that second, its calculated exit is the further step, and gives no range. By our own criterion the inhibitor stays where a lone molecule takes the layer's form within 100 s at 100 Pa, and then can't return to the gas within a second. A form that loses an H to a metal, or an acidic one to a bare metallic nitride's N or a metal's adsorbed O (whose hop to the metal is assumed), stays instead unless it's over 0.2 eV uphill in free energy, with that H adsorbed or gone as H₂ at 0.1 Pa, and always where we lack the H's energy. The layer is then taken to be complete, unless heat removes one of its molecules, or takes one over the top of a scission on a metal (other than a β hydrogen's), within a second, which may only thin it, and the precursor then has no rate. Nor has it where a form that wouldn't last crosses such a top, or loses one of two fragments other than H, sooner than it returns to the gas. Otherwise, where no form stays the surface is taken to be clean, though a few molecules may still break there, and where only another form does, whose layer wasn't calculated, the precursor has no rate. A layer is full by our own cut-off on what a further molecule gains, and a missing molecule's site is as it was before the inhibitor came. Further bonds, cross-links and reactions of a molecule's leftover ligands are left out, and only a few sorts of loss were searched. A form that has given off a by-product is assumed not to return, though on a hydroxylated oxide it might, by taking a neighbouring OH's proton.", "the_inhibitor's_fate": {"TiN(100)": {"note": "These leave out its decomposition, which has no calculated rate.", "r²SCAN+rVV10": ["stays unless it decomposes", "stays unless it decomposes", "stays unless it decomposes"], "rev-vdW-DF2": ["stays unless it decomposes", "stays unless it decomposes", "stays unless it decomposes"], "optB88-vdW": ["stays unless it decomposes", "stays unless it decomposes", "stays unless it decomposes"]}, "Si₃N₄": {"r²SCAN+rVV10": ["reacts too slowly to stay", "reacts too slowly to stay", "reacts too slowly to stay"], "rev-vdW-DF2": ["reacts too slowly to stay", "reacts too slowly to stay", "reacts too slowly to stay"], "optB88-vdW": ["reacts too slowly to stay", "reacts too slowly to stay", "stays"], "HSE06-D3(BJ)": ["reacts too slowly to stay", "stays", "stays"], "ωB97M-V": ["reacts too slowly to stay", "reacts too slowly to stay", "reacts too slowly to stay"]}}, "log10_of_the_precursor's_uptake_on_TiN(100)_over_that_on_Si₃N₄": {"without the inhibitor": {"r²SCAN+rVV10": ["9.8 to 14.6", "7.6 to 13.8", "4.3 to 12.1"], "rev-vdW-DF2": ["6.8 to 14.6", "3.6 to 12.0", "0.9 to 9.7"], "optB88-vdW": ["6.6 to 12.8", "3.6 to 11.2", "0.9 to 9.0"], "spread": [3.2, 4.0, 3.4]}}, "at_250_C": {"the inhibitor": "By r²SCAN+rVV10, on TiN(100) the inhibitor stays unless it decomposes, and on Si₃N₄ it reacts too slowly to stay. On TiN(100) one more molecule would still lower the free energy, by about 0.2 eV, so a real layer may be denser, and may block better. On TiN(100) no rate is given for the layer's loss by heat. On Si₃N₄ the inhibitor would react in about 10^3.2 s, so a longer dose or a slightly lower barrier would leave some of it. By HSE06-D3(BJ), on Si₃N₄ it stays.", "without the inhibitor": "By r²SCAN+rVV10, on TiN(100) the precursor is taken up by reacting (Ru(tmm)(CO)₃ → Ru(tmm)(CO)₂* + CO*), at about 10^3 s⁻¹, or at about 10^4 s⁻¹ if the product of another path (Ru(tmm)(CO)₃ → RuC₇H₆O₃*, with new covalent bonds), which can fall back, is used up at once. On Si₃N₄ the precursor is taken up by reacting (Ru(tmm)(CO)₃ → Ru(tmm)(CO)₂* + CO), at about 10^-10 s⁻¹, or at about 10^-5 s⁻¹ if the product of another path (N–H* + Ru(tmm)(CO)₃ → N–Ru(CO)₃(tmm·H)*), which can fall back, is used up at once. Its calculated uptake is at least tenfold faster on TiN(100) by all 3 methods."}}}